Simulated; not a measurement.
{"step": "CH2C(CH)O* → CHCO* + CH2*", "face": "Cu(111)", "about": "Part of a network of reactions for the thermal atomic layer deposition of Cu on itself. The slab was cut from the crystal at rev-vdW-DF2's lattice (a = 3.608 Å), and is 6.2 Å thick, with its lowest 50% of atoms held. In rev-vdW-DF2's tests of this slab with Cl, CO and an adatom, a finer k-mesh than the energies' moved an energy of adsorption by up to 0.02 eV (1.4%), a wider cell (where the site was the same) by 0.03 eV (2.2%), and more held layers by 0.04 eV (3.0%), where the percentages are of those energies' mean size.", "method": "Plane-wave PAW DFT in our DFT code. rev-vdW-DF2 made the structures and vibrations, from starts that learned potentials proposed, and r²SCAN+rVV10, optB88-vdW and RPBE are single points on those structures. optB88-vdW is close kin to rev-vdW-DF2, so their agreement shows little, and RPBE has no dispersion, so it binds large fragments too weakly. A star marks what is adsorbed. Each fragment is alone in its cell on a clean face, where a film that grows is crowded and rough. Energies are electronic, with no zero-point energy unless they say so. The slab is Cu64, with its lowest 32 atoms held, in a cell of 0.90 nm² by 22.5 Å, with a dipole correction. Its k-mesh is 2×2 shifted for structures and 4×4 shifted for energies, which are extrapolated from a Gaussian smearing of 0.2 eV. Each energy had a search for lower electronic states. rev-vdW-DF2's also tested for a magnet, and the other methods have spin only where it found one. Wavenumbers are with the slab held still, so by the reduced mass the stretch of a bond to one of its atoms is too low, by up to about half where that atom is much the lighter. Reactants and products are each at their lowest found, and apart, from runs that aren't among those timed here. Atoms count as bonded within 1.22 times the sum of their covalent radii plus 0.1 Å, and hollows of different stacking aren't told apart.", "search": "The learned potential PET-MAD began 18 scans and 40 guesses with the bonds half made, and refined the lowest, which it also tried at 24 other places. Another learned potential climbed from 32 copies of the lowest tops. DFT tried 2 of the lowest paths, and a lower one may exist. Moves between sites and conformers are taken to be faster than the step. One calculator jumped between all these structures, which is the likely cause of any warning on its trajectory's energy.", "known_errors": ["Against 15 barriers of small molecules on Ru, Rh, Ir and NiAl, derived from measurements (three are those of functionals that match molecular beams, one of them RPBE), the mean absolute error was 0.41 eV (46% of the mean size) in rev-vdW-DF2, 0.50 (55%) in r²SCAN+rVV10, 0.35 (39%) in optB88-vdW and 0.16 (18%) in RPBE. On average rev-vdW-DF2 put the 7 from the gas 0.56 eV (77%) too low, the 5 splittings on the surface 0.29 eV (31%) too low and the 3 recombinations 0.28 eV (22%) too high. In rev-vdW-DF2, 29 differences between them of over 0.2 eV (0.87 on average) were 58% off, and 86% had the right sign. So rev-vdW-DF2 missed our pass mark (0.2 eV and 25%, with differences under 50% off and 85% right in sign). RPBE met it. Trends between faces are barely tested. No measured case had a halogen, a precursor or a large ligand, or was on Mo or a silicide.", "A random 162 steps were searched again on PET-MAD alone, about three times as hard and from another seed. In rev-vdW-DF2 its top was over 0.1 eV lower (about 14% of a typical barrier) in 24, and that much higher in 11. Only 10 of the lower ones were converged saddles that lead to the products, and those were at most 0.5 eV lower.", "As a test of the program alone, VASP made r²SCAN+rVV10 single points on the same structures for 1099 steps of smaller fragments without spin. Its barriers differed from our DFT code's by a mean 0.004 eV (0.6% of their mean size), and by at most 0.03."], "outcome": "The top is a saddle that was converged on DFT's forces, with a negative curvature along its mode. DFT relaxations from its two sides gave the structures before and after it. Those could stop at 0.05 eV/Å, so either may be a shelf and no true minimum.", "top_above_the_reactants_eV": {"rev-vdW-DF2": 0.97, "r²SCAN+rVV10": 1.09, "optB88-vdW": 0.99, "RPBE": 0.72, "range": "0.37 eV, 39% of their mean size (0.12 eV without RPBE)"}, "reaction_energy_eV": {"rev-vdW-DF2": 0.52, "r²SCAN+rVV10": 0.57, "optB88-vdW": 0.51, "RPBE": 0.17, "range": "0.40 eV, 90% of their mean size (0.06 eV without RPBE)", "signs": "agree"}, "rates": {"about": "By transition-state theory, at kT/h over the highest in free energy of the top and the two sides, with no tunnelling, diffusion or count of equivalent paths. Where two fragments meet, a constant is per site, and is to be multiplied by both coverages. The adsorbate's atoms vibrate harmonically on a rigid slab, with imaginary modes and those under 50 cm⁻¹ raised to that, which understates the entropy of what is loosely bound.", "°C": [200, 300, 400], "forward": {"rev-vdW-DF2_zero_point_change_to_the_top_eV": -0.11, "rev-vdW-DF2_prefactor_over_the_top_at_300_°C_per_s": "5.8e+13", "log10_rate_constant_per_s": {"rev-vdW-DF2": [4.5, 6.2, 7.4], "r²SCAN+rVV10": [3.2, 5.2, 6.6], "optB88-vdW": [4.3, 6.0, 7.3], "RPBE": [7.1, 8.4, 9.3], "range": [3.9, 3.2, 2.7], "range_without_RPBE": [1.3, 1.0, 0.8]}}, "backward": {"rev-vdW-DF2_zero_point_change_to_the_top_eV": 0.01, "rev-vdW-DF2_prefactor_over_the_top_at_300_°C_per_s": "5.5e+11", "log10_rate_constant_per_s": {"rev-vdW-DF2": [6.9, 7.7, 8.3], "r²SCAN+rVV10": [6.2, 7.1, 7.8], "optB88-vdW": [6.5, 7.4, 8.0], "RPBE": [5.8, 6.8, 7.5], "range": [1.1, 0.9, 0.8], "range_without_RPBE": [0.7, 0.6, 0.5]}}}, "in_rev-vdW-DF2": {"apart": {"CH2C(CH)O*": "C to 3 Cu; C to 1 Cu (×2); O to 2 Cu", "CH2*": "C to 3 Cu", "CHCO*": "C to 2 Cu"}, "along_the_path": {"before": {"eV_against_the_top_on_the_structures_mesh": -0.79, "parting_C3–C4_Å": 1.52, "bonded": "C to 3 Cu; C to 1 Cu; C to 2 Cu"}, "top": {"eV_against_the_top_on_the_structures_mesh": 0.0, "parting_C3–C4_Å": 2.24, "bonded": "C to 2 Cu; C to 3 Cu"}, "after": {"eV_against_the_top_on_the_structures_mesh": -0.46, "parting_C3–C4_Å": 3.42, "bonded": "C to 3 Cu (×2)"}}, "at_the_top": {"bonds_to_the_slab_Å": {"C1–Cu(s)": [1.98, 2.03], "C4–Cu(s)": [1.99, 2.09, 2.1]}, "own_bonds_Å": {"C1–H2": 1.11, "C1–C3": 1.39, "C4–H5": 1.11, "C4–H6": 1.1, "C3–O7": 1.19}, "bader_charge_e": -0.89, "bader_charges_e": {"C1": -0.33, "H2": 0.06, "C3": 0.89, "C4": -0.54, "H5": 0.04, "H6": 0.06, "O7": -1.08}, "work_function_eV": {"clean": 5.02, "with_it": 5.2}, "d_band_centre_of_the_bonded_atoms_when_clean_eV": -2.44, "largest_move_of_a_slab_atom_Å": 0.12, "wavenumbers_cm-1": "343i 58 111 196 233 291 326 437 475 497 507 600 678 779 989 1090 1296 1843 2853 2920 2941", "structure_Å": "C1 0.00 0.00 1.61; H2 0.84 -0.25 2.27; C3 -0.95 0.70 2.34; C4 -2.99 0.33 1.48; H5 -2.83 -0.63 2.01; H6 -3.58 0.95 2.17; O7 -1.20 1.29 3.34; Cu(s) -0.48 -1.19 0.09; Cu(s) 0.76 1.09 0.07; Cu(s) -3.12 -1.16 0.02; Cu(s) -4.37 1.05 0.06; Cu(s) -1.80 1.14 0.10"}}, "run_times": ["a search for a fragment's poses with the learned potential PET-MAD (71 atoms): 440 s on 16 vCPUs (AMD EPYC).", "a search for a step's saddles with the learned potential PET-MAD (71 atoms): 1,304 s on 16 vCPUs (Intel Xeon).", "rev-vdW-DF2 search for a saddle and its ends in our DFT code, with the learned potential PET-MAD choosing the steps (71 atoms): 389 s on 16 vCPUs (AMD EPYC).", "rev-vdW-DF2 relaxation of a slab in our DFT code (64 atoms): 33 s on 16 vCPUs (AMD EPYC).", "rev-vdW-DF2 single point on a slab in our DFT code, with a search for lower electronic states, 3 runs (64 to 71 atoms): 61 to 426 s each on 16 vCPUs (AMD EPYC, Intel Xeon).", "r²SCAN+rVV10 single point on a slab in our DFT code, with a search for lower electronic states, 2 runs (64 to 71 atoms): 156 to 223 s each on 16 vCPUs (AMD EPYC).", "optB88-vdW single point on a slab in our DFT code, with a search for lower electronic states, 2 runs (64 to 71 atoms): 51 to 59 s each on 16 vCPUs (AMD EPYC).", "RPBE single point on a slab in our DFT code, with a search for lower electronic states, 2 runs (64 to 71 atoms): 42 to 56 s each on 16 vCPUs (AMD EPYC).", "searches for saddles and their ends with a learned potential, and not DFT (71 atoms): 14 s on one shared H100.", "rev-vdW-DF2 force constants of an adsorbate by finite differences in our DFT code, 2 runs (71 atoms): 285 to 296 s each on 16 vCPUs (AMD EPYC)."]}